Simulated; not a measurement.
{"formula": "CdNpMoO6", "space_group": "P4_2nm", "property": "Bader charges", "method": {"name": "r²SCAN+U (U = 1 eV on Np and 2.7 eV on Mo), with Bader's analysis of the density", "program": "our DFT code", "known_error": "In our tests on over 100 crystals, our DFT code's and VASP's mean charges of an element differed by 0.01 e in the median, and by about 0.3 e at most, in perchlorates, where our DFT code's match a calculation with all the electrons."}, "notes": ["A Bader charge is not an oxidation state: in a salt it's usually smaller, and in an alloy it also counts how the atoms share the space.", "Our own script averages the atoms' charges, and gives any maximum of the density on a bond between two like atoms of a non-metal or metalloid to those atoms.", "The values leave out spin–orbit coupling.", "The remaining notes are on the crystal's structure and ground state.", "The ground state's moments on neptunium are the spins alone, without the orbital moments that spin–orbit coupling brings. The real moments on neptunium, and their order, may be quite different, or they may vanish.", "The gap in r²SCAN+U may be too narrow, but a U on Mo or W can also open a gap in a crystal that is really a metal.", "r²SCAN+U can choose the wrong magnetic order, or give one to a crystal that really has none."], "caution": "The crystal's structure or ground state is in some doubt; see the notes after the results.", "structure": {"cell": {"a": 4.885, "c": 9.918}, "sites": [["Cd", "2a", 0, 0, 0], ["Np", "2a", 0, 0, 0.3304], ["Mo", "2a", 0, 0, 0.6608], ["O", "4c", 0.1807, 0.1807, 0.5034], ["O", "4c", 0.2035, 0.2035, 0.8193], ["O", "4c", 0.2138, 0.2138, 0.18]], "relaxed_in": "r²SCAN+U (U = 1 eV on Np and 2.7 eV on Mo)", "starting_structure": "a calculated one from the Alexandria database"}, "values": {"mean_charges_e": {"Cd": 1.4, "Np": 2.83, "Mo": 2.45, "O": -1.11}, "mean_basin_volumes_Å3": {"Cd": 13.8, "Np": 14.3, "Mo": 10.7, "O": 13.2}}, "ground_state": {"method": "r²SCAN+U", "program": "our DFT code", "energy_above_hull_meV_per_atom": 201, "magnetic_order": "ferromagnetic"}, "notes_on_the_results": {"notes": ["The remaining notes are on the crystal's structure and ground state.", "The gap depends on the magnetic order: on the k-points of the final runs in r²SCAN+U, an order with opposed spins at +15.8 meV per Np or Mo atom has a gap about 0.6 eV wider than the given order's."]}, "run_times": {"this_property": ["Our DFT code, r²SCAN+U single point with Bader charges (18 atoms, 192 k-points, spin-polarised): 45 s on 16 vCPUs (Intel Xeon)."]}}